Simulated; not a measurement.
{"formula": "ZrTi2Al2", "space_group": "P4/mbm", "property": "relaxed structure and formation energy", "method": {"name": "r²SCAN", "program": "dft", "known_error": "On alloys and other crystals with few anions or none in our tests, it missed measured formation enthalpies by 0.05 eV per atom and volumes by 1.5% on average. Its competing phases and elements may have used any of our builds. Put on one zero, their energies agreed within 0.13 meV per atom in nine of ten, but about one magnetic run in fifty ended in another state."}, "notes": ["A learned potential took the relaxation's first steps, and DFT finished it. No distortion of lower symmetry was looked for, except any that an order of spins or orbitals brings, so the crystal may be unstable against one.", "The hull is built from a list of measured and predicted phases of these elements, in the same method. Most of those were relaxed by a learned potential and then loosely by DFT, which in a few left the potential's cell as it was.", "In our tests the cohesive energies of 22 transition metals missed by 0.4 eV per atom on average, and a compound carries its elements' errors in proportion.", "The states at the Fermi level are averaged over about 0.1 eV.", "The formation energy is relative to ω-Zr (lower in r²SCAN than its usual form), ω-Ti (lower in r²SCAN than its usual form) and fcc Al.", "Our list of phases has no other structure of this formula, so none was compared.", "r²SCAN can give a metal moments that are too large, or that the real one lacks, and can choose the wrong order."], "structure": {"cell": {"a": 7.496, "c": 3.207}, "sites": [["Zr", "2a", 0, 0, 0], ["Ti", "4h", 0.1751, 0.6751, 0.5], ["Al", "4g", 0.3783, 0.8783, 0]], "relaxed_in": "r²SCAN", "before_relaxation": {"source": "a calculated one from the Alexandria database", "space_group": "P4/mbm", "cell": {"a": 7.517, "c": 3.17}, "sites": [["Zr", "2a", 0, 0, 0], ["Ti", "4h", 0.176, 0.676, 0.5], ["Al", "4g", 0.3781, 0.8781, 0]]}}, "values": {"formation_energy_eV_per_atom": -0.364, "energy_above_hull_meV_per_atom": 60, "cohesive_energy_eV_per_atom": 4.81, "band_gap_eV": 0.0, "states_at_fermi_level_per_eV_per_atom": 0.71, "unenhanced_sommerfeld_coefficient_mJ_per_K2_per_mol_of_atoms": 1.68, "density_g_per_cm3": 4.44, "volume_Å3_per_atom": 18.02, "magnetic_order": "antiferromagnetic", "kind_of_order_is_decided_in_this_method": true, "net_moment_μB_per_formula_unit": 0.0, "dimensions_of_bonding": 3, "is_polar": false, "nearest_neighbours_Å": {"Al–Al": 2.58, "Ti–Al": 2.68, "Zr–Al": 2.98}, "neighbours": {"Zr": "4 Al at 2.98 Å, 8 Ti at 3.20 Å and 2 Zr at 3.21 Å", "Ti": "6 Al (2 at 2.68 and 4 at 2.77 Å), 4 Zr at 3.20 Å and 2 Ti at 3.21 Å", "Al": "3 Al (1 at 2.58 and 2 at 3.21 Å), 6 Ti (2 at 2.68 and 4 at 2.77 Å) and 2 Zr at 2.98 Å"}, "lowest_mixture_of_other_formulas": [{"formula": "Ti3Al", "space_group": "P6_3/mmc", "share_of_atoms": 0.467, "formation_energy_eV_per_atom": -0.296, "structure_is_from": "the Materials Project"}, {"formula": "Zr6Al7", "space_group": "R-3m", "share_of_atoms": 0.433, "formation_energy_eV_per_atom": -0.558, "structure_is_by_analogy": true}, {"formula": "TiAl", "space_group": "P4/mmm", "share_of_atoms": 0.1, "formation_energy_eV_per_atom": -0.444, "structure_is_from": "the Materials Project"}], "energy_above_that_mixture_meV_per_atom": 60}, "run_times": {"relaxation_and_ground_state": ["The learned potential PET-MAD, first guess at the structure, which DFT may not use (10 atoms): 18 s on 4 vCPUs (Intel Xeon).", "r²SCAN single point, 7 runs (10 atoms): from 8 s (252 k-points, light settings) to 27 s (256 k-points, spin-polarised, light settings) on 4 vCPUs, summing to 1.9 min.", "r²SCAN single point, 8 runs (spin-polarised): from 9 s to 33 s (both of those: 20 atoms, 128 k-points, light settings) on 16 vCPUs, summing to 2.3 min.", "r²SCAN relaxation, 3 runs (spin-polarised, 5 steps): from 15 s (10 atoms, 216 k-points) to 22 s (20 atoms, 108 k-points) on 16 vCPUs (AMD EPYC), summing to 52 s.", "r²SCAN single point with band energies (20 atoms, 250 k-points, bands at 88 k-points, spin-polarised): 35 s on 16 vCPUs (AMD EPYC).", "Together these used 68 vCPU-minutes."]}}